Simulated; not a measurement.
{"formula": "NaZn(SO4)F", "space_group": "C2/c", "property": "effective masses", "method": {"name": "r²SCAN without spin–orbit coupling or phonons, as the bare bands' conductivity masses, averaged over each edge's carriers at 300 K", "program": "The DFT code and BoltzTraP2 26.3.1", "known_error": "We have no test on bands as narrow as its holes', whose masses depend strongly on the functional, and whose real carriers often hop as small polarons, while in our tests the electrons' masses of 12 semiconductors were 8% off HSE06's."}, "notes": ["A carrier's mass is the harmonic mean over directions.", "The distance to the next band is the least at one k-point, among the states within 0.1 eV of the edge.", "Coordinates of k are in the reciprocal axes of the conventional cell.", "The remaining notes are on the crystal's structure and ground state.", "The gap in r²SCAN is typically 20 to 30% too narrow, by our tests."], "caution": "Some of these results are doubtful; see the notes after them.", "structure": {"cell": {"a": 6.638, "b": 8.617, "c": 7.083, "beta": 114.08}, "sites": [["Na", "4e", 0, 0.3356, 0.25], ["Zn", "4a", 0, 0, 0], ["S", "4e", 0, 0.6799, 0.25], ["O", "8f", 0.1067, 0.2216, 0.6446], ["O", "8f", 0.1654, 0.4218, 0.9054], ["F", "4e", 0, 0.0852, 0.25]], "relaxed_in": "r²SCAN", "starting_structure": "a calculated one from the Materials Project"}, "values": {"electron_mass_mₑ": 0.52, "electron_masses_by_direction_mₑ": {"normal to the ab plane": 0.5, "along b": 0.51, "along a": 0.55}, "electron_density_of_states_mass_mₑ": 0.51, "effective_density_of_conduction_states_at_300_K_per_cm3": 9.2e+18, "conduction_bottom_at": "Γ", "distance_to_the_next_conduction_band_eV": 2.46, "hole_mass_mₑ": 3.8, "hole_masses_by_direction_mₑ": {"at 5° from the normal to the ab plane": 2.4, "along b": 4.3, "at 5° from a": 6.8}, "hole_density_of_states_mass_mₑ": 10, "effective_density_of_valence_states_at_300_K_per_cm3": 8.2e+20, "valence_top_at": "zone-boundary point k = (0.5, 0.5, 0)", "distance_to_the_next_valence_band_eV": 0.0}, "ground_state": {"method": "r²SCAN", "program": "dft", "energy_above_hull_meV_per_atom": 0, "magnetic_order": "none"}, "notes_on_the_results": {"notes": ["HSE06 puts the valence top near k = (0.4, 0, −0.38), so the holes' masses may differ from these."]}, "run_times": {"this_property": ["r²SCAN single point with band energies, 5 runs (16 atoms, 48 k-points): from 9 s (bands at 88 k-points) to 19 s (bands at 320 k-points) on 16 vCPUs (AMD EPYC), summing to 67 s.", "r²SCAN single point with band energies (16 atoms, 48 k-points, bands at 1 k-point): 8 s on 4 vCPUs (AMD EPYC).", "BoltzTraP2, band interpolation and Boltzmann transport (16 atoms, 7 bands, 617 irreducible k-points): 7 s on 4 vCPUs (AMD EPYC).", "Together these used 19 vCPU-minutes."]}}